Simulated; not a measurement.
{"formula": "Sr2Ni4BiSb3", "space_group": "P-4m2", "property": "optical response and colour of a metal", "method": {"name": "r²SCAN", "program": "dft", "known_error": "In our tests on 21 metals, its reflectance near 633 nm missed the measured one by 4 percentage points in the median, but by 19 to 28 in copper, TiN and AuAl₂, and in an earlier test by 38 in VN."}, "notes": ["The spectrum is that of independent particles, without local fields or spin–orbit coupling. The free electrons' damping isn't calculated, but taken as 0.1 eV. The transitions between bands are smeared by 0.1 eV, and their lifetimes, which would smooth peaks and dips, are left out.", "A reflectance is a flat surface's at normal incidence, and the colour is that of its mirror reflection in daylight. They and ε are means over polarisations. The film is free-standing and has that mean ε, and the sunlight is AM1.5G. The sphere is far smaller than the wavelength, and a value for a range is a mean over photon energy. The dip is the lowest clear local minimum from 390 to 750 nm, and its place is only rough.", "The lowest plasmon is taken as the first energy at which ε₁ rises through zero with an ε₂ under 2, or under 5 if that zero is sharp. The strongest peak of energy loss can lie far higher. Over 8 eV ε₁ often grazes zero, so the plasmon can be many eV wide, and another zero could have counted. Its energy hasn't been tested against measurement."], "values": {"unscreened_plasma_energy_of_free_electrons_eV": 3.54, "least_unscreened_plasma_energy_over_polarisations_eV": 2.27, "polarisation_of_plasmon_and_onset": "across c", "lowest_plasmon_eV": 14.11, "interband_onset_eV": null, "reflectance_percent": {"450 nm": 31, "550 nm": 35, "633 nm": 47, "650 nm": 49}, "permittivity_at_633_nm": {"ε1": -2.7, "ε2": 8.5}, "dip_in_reflectance": {"wavelength_nm": 460, "reflectance_percent": 30}, "interband_ε2": {"0.5 eV": 73, "0.75 eV": 37, "1 eV": 29, "1.25 eV": 14, "1.5 eV": 12, "2 eV": 8.0, "3 eV": 9.2, "5 eV": 6.3}, "plasmonic_quality_−ε1/ε2_at_633_nm": 0.32, "colour_CIELAB": {"L*": 67, "a*": 8, "b*": 7, "C*": 11}, "sunlight_absorbed_by_an_opaque_piece_percent": 45, "daylight_through_a_10_nm_film_percent": 49, "width_of_hyperbolic_range_eV": 0.0, "absorption_of_a_small_sphere_in_water_um2_per_um3": {"400 to 700 nm": 22, "700 to 1350 nm": 8.8}, "mean_interband_ε2_from_800_to_2500_nm": 29}, "structure": {"cell": {"a": 4.54, "c": 10.265}, "sites": [["Sr", "2g", 0, 0.5, 0.2368], ["Ni", "1a", 0, 0, 0], ["Ni", "1b", 0.5, 0.5, 0], ["Ni", "2g", 0, 0.5, 0.6293], ["Bi", "1c", 0.5, 0.5, 0.5], ["Sb", "1d", 0, 0, 0.5], ["Sb", "2g", 0, 0.5, 0.878]], "relaxed_in": "r²SCAN", "starting_structure": "a calculated one from the Alexandria database"}, "ground_state": {"method": "r²SCAN", "program": "dft", "energy_above_hull_meV_per_atom": 34, "magnetic_order": "none"}, "notes_on_the_results": {"notes": ["The free electrons' plasma energy is 3.54 eV (4.0 across c and 2.3 along c). The plasmon is given for light polarised across c, where the crystal conducts best. That polarisation's ε₁ first rises through zero at 2.16 eV, but with an ε₂ of 8.0 that is too damped to count as a plasmon. The lowest zero that is sharp, or has little loss, is the plasmon at 14.11 eV.", "Up to 8 eV, the mean ε₂ of the transitions between bands has local peaks of 13 at 3.4 eV and 9.3 at 6.0 eV. For light polarised across c, the ε₂ of the transitions between bands is already over 1 at 0.3 eV, the lowest energy that is looked at, so no onset is given. A clear window, in which it stays under 1 just above the plasmon, is looked for only where the plasmon lies under 5 eV.", "At 633 nm, by axis, ε is −3.5 + 9.4i across c and −1.2 + 6.8i along c. Depending on the polarisation, it reflects 51% across c and 40% along c, a contrast of 10 points by the unrounded values.", "Between 0.5 and 5 eV, a small sphere of it in water absorbs with its most prominent peak at 2.09 eV, where its cross-section for each volume is 27 μm² per μm³ and ε is −0.65 + 6.1i for the polarisation that absorbs most. By 5 eV that cross-section has risen further, to 66. The sphere's plasmon needs ε₁ near −3.5 and a small ε₂.", "From 3.54 eV to 4.29 eV, ε₁ is negative for one polarisation and positive for another, and that is the widest of several such stretches. But to count as hyperbolic it has to be larger in size than ε₂ in both, and no such range is 0.05 eV wide. Within that stretch it comes nearest at 4.11 eV, where ε is −1.4 + 9.0i across c and 1.6 + 10i along c."]}, "run_times": {"this_property": ["r²SCAN single point with independent-particle optics (10 atoms, 294 k-points, 147-point k-mesh for the optics, 169 bands, k·p interpolation between the k-points): 2.8 min on 4 vCPUs (Intel Xeon)."]}}